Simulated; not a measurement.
{"material": "amorphous C₅₃B₂₈Si₁₉ at 2.455 g/cm³", "nominal_atomic_percent": {"B": 28.0, "C": 53.0, "Si": 19.0}, "how_its_cells_were_made": "Learned potentials (NEPs) cooled 6 melts of about 100 atoms (starting temperature 3600 to 4200 K) at 7.9 to 36 K/ps, at the stated density. Of several coolings of each, the amorphous one of lowest energy was annealed by the learned potential PET-MAD. The amorphous ones were 1 from NEP89 and 5 from the NEP fitted to PBEsol. VASP, in r²SCAN+rVV10 without spin, then relaxed each glass's atoms at 0 K. Springs hindered gas molecules from forming while it was hot. The density is an input. So fast a quench leaves far more dangling bonds than a real film has, and the composition may really crystallise or unmix.", "cell": "Number 2 of 6. One cell's values scatter about the glass's.", "atoms_in_the_cell": {"B": 28, "C": 53, "Si": 19}, "structure": {"method": "A learned potential's quench, last relaxed in r²SCAN+rVV10 by our DFT code.", "cubic_cell_side_angstrom": 9.987, "positions_angstrom": {"B": [[9.62, 0.19, 4.55], [2.14, 2.67, 0.34], [4.73, 9.68, 6.31], [0.31, 4.18, 0.91], [3.26, 9.44, 7.15], [0.53, 4.21, 4.41], [8.44, 7.06, 8.42], [8.57, 8.94, 0.35], [5.68, 6.29, 1.67], [1.6, 9.37, 6.71], [1.57, 0.62, 4.06], [5.91, 3.68, 2.33], [8.34, 4.14, 9.07], [2.75, 5.69, 5.17], [1.21, 2.7, 8.06], [3.19, 1.82, 5.25], [7.67, 1.95, 5.37], [5.71, 8.94, 0.81], [3.24, 0.38, 2.82], [9.09, 3.47, 7.05], [6.39, 0.89, 2.75], [9.57, 8.27, 8.8], [3.49, 7.93, 6.05], [2.72, 3.45, 5.72], [8.57, 6.97, 5.97], [4.7, 5.33, 3.05], [6.9, 5.5, 7.69], [7.06, 9.91, 5.21]], "C": [[9.27, 4.81, 7.85], [0.16, 8.86, 7.3], [7.49, 6.99, 4.75], [2.39, 8.98, 0.77], [7.75, 3.19, 6.27], [4.41, 7.54, 4.79], [6.66, 3.96, 5.35], [2.85, 1.6, 3.76], [8.67, 2.29, 0.92], [6.28, 2.42, 3.22], [2.61, 6.68, 6.5], [3.81, 0.96, 9.19], [3.95, 4.15, 2.07], [3.84, 9.47, 8.79], [2.03, 4.39, 4.65], [6.55, 2.64, 4.53], [1.6, 7.99, 1.57], [7.59, 0.94, 8.39], [2.79, 7.19, 9.07], [3.9, 5.59, 1.51], [5.2, 8.78, 9.21], [7.88, 8.21, 9.09], [6.57, 9.72, 3.76], [2.82, 8.63, 9.48], [9.1, 4.52, 4.04], [0.26, 0.51, 3.15], [2.23, 3.44, 8.87], [8.81, 8.08, 1.82], [4.94, 5.84, 0.33], [6.83, 4.22, 8.67], [8.97, 3.5, 0.34], [3.63, 3.72, 8.24], [6.29, 5.17, 2.62], [5.61, 6.29, 7.23], [9.66, 8.1, 6.04], [3.89, 0.92, 6.31], [2.95, 1.33, 0.36], [9.6, 3.33, 3.62], [0.25, 8.61, 4.84], [6.2, 9.25, 6.38], [8.34, 5.99, 7.3], [4.18, 5.95, 4.5], [0.79, 5.56, 0.44], [8.45, 0.63, 5.48], [5.76, 7.85, 1.95], [1.32, 9.61, 5.19], [0.04, 2.25, 7.42], [2.73, 0.25, 1.33], [1.27, 3.1, 1.55], [4.93, 3.32, 1.15], [3.65, 3.95, 6.84], [6.14, 0.46, 1.22], [2.19, 6.49, 7.82]], "Si": [[2.37, 6.42, 0.89], [1.01, 5.17, 8.6], [4.73, 6.97, 8.86], [7.81, 0.81, 0.25], [9.87, 2.07, 2.3], [4.83, 1.58, 0.72], [2.51, 3.33, 2.97], [7.33, 8.1, 3.01], [7.38, 5.25, 4.1], [9.14, 0.63, 7.22], [6.79, 2.51, 7.76], [0.3, 8.66, 2.82], [5.2, 4.23, 9.55], [6.0, 7.5, 5.8], [4.8, 8.81, 3.35], [6.67, 9.3, 8.19], [5.08, 4.94, 5.98], [0.03, 7.3, 0.58], [4.46, 1.97, 7.74]]}}, "density": {"method": "It's an input.", "g_per_cm3": 2.45}, "pressure": {"method": "The static pressure at that density, in r²SCAN+rVV10 by our DFT code.", "known_error": "It was within 1.5 GPa of VASP's in 19 films. It depends on the quench, and isn't a prediction of a deposited film's stress.", "gpa": -4.4}, "thermal_conductivity": {"method": "Calculated by the harmonic theory of Allen and Feldman, in r²SCAN+rVV10 without spin, by our plane-wave PAW DFT code. That relaxed the cell's atoms again at its volume, to 0.003 eV/Å, and found its force constants by perturbation theory, at 500 eV and the k-point (¼, ¼, ¼). They were interpolated to 4×4×4 wavevectors, with the long-ranged forces of the Born charges. A mode's diffusivity sums its couplings to the others by the heat flux, and we gave that sum's delta function a Gaussian's standard deviation of 2.1 meV, which is four spacings of the lower half of the modes. The modes have Bose–Einstein statistics, and the structure is frozen at every temperature. Anharmonicity, the long free paths of sound waves, any electrons' heat and a film's interfaces are left out.", "known_error": "It failed its check, and can read far too low. For 17 films of silicon nitride, silicon and carbon at room temperature, it gave a median 0.7 of the measured value, and 0.4 to 1.0 for eight in ten. It told them apart no better than one constant does. Hydrogenated silicon came out at a third of the measured value, and a bulk diamond-like carbon at under a tenth. Three carbon films read 0.8 to 1.5 at room temperature, and 0.4 to 0.9 at 100 K.", "cautions": ["Some of these results are doubtful; see the notes after them."], "at_300_k_w_per_m_k": 1.34, "along_x_y_and_z_at_300_k_w_per_m_k": [1.15, 1.45, 1.41], "by_temperature_w_per_m_k": {"100 K": 0.46, "150 K": 0.767, "200 K": 1.01, "250 K": 1.2, "300 K": 1.34, "400 K": 1.52, "500 K": 1.62, "600 K": 1.69}, "notes_on_the_results": {"cautions": ["In this cell, halving or doubling the Gaussian changes the value at 100 K by 25%."]}}, "dielectric_response": {"method": "Perturbation theory in r²SCAN+rVV10 by our DFT code, on a shifted 2×2×2 mesh, with the ions' part from the harmonic modes at Γ. One soft mode can dominate that part in a cell.", "known_error": "These weren't checked against measurements, and defect levels in a quenched cell's gap can inflate them. In 16 cells the electronic constant was a median 7% above that of a method in VASP, and the static one 11%.", "electronic_dielectric_constant": 10.0, "static_dielectric_constant": 13.2, "mean_born_charges_e": {"B": 1.24, "C": -1.57, "Si": 2.56}}, "run_times": ["r²SCAN+rVV10 relaxation, perturbation theory with a field and Allen–Feldman sums in our DFT code (100 atoms): 542 s on 16 vCPUs (AMD EPYC)."]}